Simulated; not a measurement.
{"material": "amorphous Tm₂O₃ on 3C-SiC", "family": "amorphous insulators on silicon, germanium and other cubic channels", "design": {"channel": "3C-SiC", "host": "Tm", "guest": null, "share": 0.4, "nitrogen": 0}, "what": "one periodic stack of amorphous Tm₂O₃ and 3C-SiC(001), with two interfaces", "formula": "Tm32C60O68Si70", "method": "A stack is periodic, with two abrupt interfaces on 3C-SiC(001), and has no native oxide, interlayer, hydrogen or fixed charge. Both of the channel's faces end in Si. The insulator has just enough extra anions to take the electrons of the faces' cut bonds. The insulator was melted and quenched between the faces by the learned potential PET-MAD, with every mass set to 25 u, under restraints that keep the channel whole, its back bonds free of anions, the anions apart and the film unpolarised. Then r²SCAN relaxed it for up to about eight steps at one k-point, with the channel's inner planes held, and lined up the two sides by the potentials at their atoms. The insulator's edges are medians over 6 cells of the glass alone, which PET-MAD quenched and r²SCAN relaxed. They are from PBE0 with 1/ε∞ of exact exchange, in one snapshot of PET-MAD's zero-point and 300 K vibrations. The channel's edges are HSE06's at r²SCAN's lattice, with the valence edge raised as spin–orbit coupling raises r²SCAN's. The code is our DFT code, but for the channel's lattice and spin–orbit shift and the glass's ε∞, which are VASP's.", "check_against_measurements": {"summary": "This method failed its check, against internal photoemission from one group on 12 channels and photoemission from seven groups on silicon. Between channels, a change in the insulator's conduction edge over the channel's valence edge was 0.68 eV off (root mean square), where 0.5 was allowed and predicting no change gives 0.70. A change of insulator was 0.69 eV off for electrons, against 0.64, and 0.87 for holes, against 0.92. Without silica, both were about twice as far off as predicting no change. Against internal photoemission, the conduction edges of insulators other than silica lay 0.5 eV too low on silicon, on average, and 0.5 eV too high on germanium. Barriers for holes were 0.7 eV too high on average, and Al₂O₃'s and HfO₂'s on silicon 0.9 to 2.3 eV too high. Nine of the alloy channels weren't compared, SiGe among them. The channel's gap, which the barrier for electrons subtracts, is unchecked, as are the density, the permittivity and the bonds.", "properties": {}}, "known_limit": "Where our DFT code holds a lanthanide's 4f shell in the core, it uses pslibrary's PAW files with an added f projector. That projector was set by agreement with VASP, so a repeat in VASP isn't wholly independent.", "caveats": ["The potential feels no long-range field, and it sets where the ions near the interface end up, and so the interface's dipole. Melting eight pairs again in r²SCAN moved their mean barriers by up to 0.7 eV, and the standard errors leave that out.", "A stack has a gap if r²SCAN gives it over 0.3 eV at its one k-point. The others are averaged in, and the mean is unsound if they are the majority.", "The learned potential treated Tm as Lu. DFT has Tm with its 4f shell in the core, so the edges leave out any 4f levels.", "By our own rule, a cell is partly crystallised if its cations' strongest Bragg peak is over half a perfect crystal's. Glassy ones have 0.15 to 0.4 of it, and some lie between.", "The hybrid's gaps of these glasses can miss those of real films by about 2 eV either way. Silica's is 9.9 eV against a measured 8.9 (Afanas'ev and Stesmans, 2000)."], "this_stack": {"electron_barrier_ev": 3.152, "hole_barrier_ev": 0.285, "r2scan_gap_at_one_k_point_ev": 1.887}, "mean_of_all_stacks": {"electron_barrier_ev": 2.853, "hole_barrier_ev": 0.583, "percent_with_a_gap": 100.0}, "partly_crystallised": false, "strongest_bragg_peak_of_the_cations": 0.375, "mean_atom_of_the_channel_faces": {"bonds_to_insulator_anions": 2.0, "bonds_to_insulator_cations": 0.0, "bonds_along_the_face": 0.0, "share_with_under_four_bonds": 0.0}, "largest_force_left_ev_angstrom": 0.027, "quench_ps": 13.8, "structure_from_learned_potential": {"lattice_angstrom": [[8.708, 4.354, 0.0], [-4.354, 8.708, 0.0], [0.0, 0.0, 29.66]], "sites_fractional": [["Si", 0.0211, 0.0015, 0.4352], ["Si", 0.3002, 0.1006, 0.4335], ["Si", 0.2098, 0.4068, 0.4357], ["Si", 0.4836, 0.4976, 0.436], ["Si", 0.3934, 0.7978, 0.4319], ["Si", 0.6638, 0.9056, 0.448], ["Si", 0.5745, 0.2037, 0.4452], ["Si", 0.9288, 0.2947, 0.4462], ["Si", 0.7661, 0.5768, 0.4474], ["Si", 0.1185, 0.7097, 0.4442], ["C", 0.2504, 0.2536, 0.4007], ["C", 0.3469, 0.9507, 0.399], ["C", 0.4444, 0.6471, 0.3996], ["C", 0.5429, 0.3473, 0.4032], ["C", 0.6461, 0.0552, 0.4079], ["C", 0.7468, 0.7491, 0.4119], ["C", 0.8455, 0.441, 0.4095], ["C", 0.9551, 0.1515, 0.4042], ["C", 0.0561, 0.8459, 0.4032], ["C", 0.1484, 0.5574, 0.4043], ["Si", 0.0999, 0.2017, 0.3653], ["Si", 0.1987, 0.8984, 0.3643], ["Si", 0.2955, 0.6001, 0.3647], ["Si", 0.4003, 0.3, 0.3649], ["Si", 0.5025, 0.0022, 0.3662], ["Si", 0.6014, 0.6996, 0.3676], ["Si", 0.6986, 0.3955, 0.3683], ["Si", 0.7982, 0.1008, 0.369], ["Si", 0.8972, 0.7978, 0.3698], ["Si", 0.9955, 0.5013, 0.3689], ["C", 0.15, 0.05, 0.3303], ["C", 0.45, 0.15, 0.3303], ["C", 0.35, 0.45, 0.3303], ["C", 0.65, 0.55, 0.3303], ["C", 0.55, 0.85, 0.3303], ["C", 0.85, 0.95, 0.3303], ["C", 0.75, 0.25, 0.3303], ["C", 0.05, 0.35, 0.3303], ["C", 0.95, 0.65, 0.3303], ["C", 0.25, 0.75, 0.3303], ["Si", 0.0, 0.0, 0.2936], ["Si", 0.3, 0.1, 0.2936], ["Si", 0.2, 0.4, 0.2936], ["Si", 0.5, 0.5, 0.2936], ["Si", 0.4, 0.8, 0.2936], ["Si", 0.7, 0.9, 0.2936], ["Si", 0.6, 0.2, 0.2936], ["Si", 0.9, 0.3, 0.2936], ["Si", 0.8, 0.6, 0.2936], ["Si", 0.1, 0.7, 0.2936], ["C", 0.25, 0.25, 0.2569], ["C", 0.35, 0.95, 0.2569], ["C", 0.45, 0.65, 0.2569], ["C", 0.55, 0.35, 0.2569], ["C", 0.65, 0.05, 0.2569], ["C", 0.75, 0.75, 0.2569], ["C", 0.85, 0.45, 0.2569], ["C", 0.95, 0.15, 0.2569], ["C", 0.05, 0.85, 0.2569], ["C", 0.15, 0.55, 0.2569], ["Si", 0.1, 0.2, 0.2202], ["Si", 0.2, 0.9, 0.2202], ["Si", 0.3, 0.6, 0.2202], ["Si", 0.4, 0.3, 0.2202], ["Si", 0.5, 1.0, 0.2202], ["Si", 0.6, 0.7, 0.2202], ["Si", 0.7, 0.4, 0.2202], ["Si", 0.8, 0.1, 0.2202], ["Si", 0.9, 0.8, 0.2202], ["Si", 1.0, 0.5, 0.2202], ["C", 0.15, 0.05, 0.1835], ["C", 0.45, 0.15, 0.1835], ["C", 0.35, 0.45, 0.1835], ["C", 0.65, 0.55, 0.1835], ["C", 0.55, 0.85, 0.1835], ["C", 0.85, 0.95, 0.1835], ["C", 0.75, 0.25, 0.1835], ["C", 0.05, 0.35, 0.1835], ["C", 0.95, 0.65, 0.1835], ["C", 0.25, 0.75, 0.1835], ["Si", 0.0, 0.0, 0.1468], ["Si", 0.3, 0.1, 0.1468], ["Si", 0.2, 0.4, 0.1468], ["Si", 0.5, 0.5, 0.1468], ["Si", 0.4, 0.8, 0.1468], ["Si", 0.7, 0.9, 0.1468], ["Si", 0.6, 0.2, 0.1468], ["Si", 0.9, 0.3, 0.1468], ["Si", 0.8, 0.6, 0.1468], ["Si", 0.1, 0.7, 0.1468], ["C", 0.25, 0.25, 0.1101], ["C", 0.35, 0.95, 0.1101], ["C", 0.45, 0.65, 0.1101], ["C", 0.55, 0.35, 0.1101], ["C", 0.65, 0.05, 0.1101], ["C", 0.75, 0.75, 0.1101], ["C", 0.85, 0.45, 0.1101], ["C", 0.95, 0.15, 0.1101], ["C", 0.05, 0.85, 0.1101], ["C", 0.15, 0.55, 0.1101], ["Si", 0.1039, 0.2024, 0.0724], ["Si", 0.2008, 0.9035, 0.0746], ["Si", 0.2969, 0.6013, 0.0748], ["Si", 0.3956, 0.2995, 0.0712], ["Si", 0.5045, 0.001, 0.0713], ["Si", 0.6026, 0.6998, 0.0743], ["Si", 0.699, 0.3983, 0.075], ["Si", 0.7968, 0.099, 0.0731], ["Si", 0.8988, 0.8008, 0.075], ["Si", 0.0007, 0.5003, 0.0748], ["C", 0.1554, 0.0513, 0.035], ["C", 0.4512, 0.1496, 0.0309], ["C", 0.3384, 0.4556, 0.0352], ["C", 0.6484, 0.5468, 0.0384], ["C", 0.5615, 0.8468, 0.0343], ["C", 0.8504, 0.9474, 0.0364], ["C", 0.7464, 0.2521, 0.0368], ["C", 0.0511, 0.3546, 0.0356], ["C", 0.9487, 0.6511, 0.0391], ["C", 0.2504, 0.7534, 0.0392], ["Si", 0.0005, 0.0039, 0.0025], ["Si", 0.3088, 0.0697, 0.9943], ["Si", 0.1808, 0.4355, 0.9953], ["Si", 0.4918, 0.5123, 0.0041], ["Si", 0.4052, 0.7892, 0.0041], ["Si", 0.7222, 0.8704, 0.9957], ["Si", 0.5978, 0.2284, 0.996], ["Si", 0.8996, 0.2985, 0.0031], ["Si", 0.8051, 0.581, 0.0045], ["Si", 0.094, 0.72, 0.0048], ["O", 0.1632, 0.0602, 0.4627], ["O", 0.9472, 0.1508, 0.9752], ["O", 0.514, 0.8426, 0.4648], ["Tm", 0.2806, 0.1408, 0.7294], ["Tm", 0.1792, 0.0114, 0.6307], ["O", 0.2287, 0.9636, 0.5553], ["O", 0.7925, 0.3951, 0.5838], ["O", 0.0147, 0.0427, 0.8778], ["O", 0.2741, 0.3624, 0.7427], ["O", 0.1161, 0.4857, 0.8118], ["O", 0.4573, 0.1371, 0.8786], ["O", 0.1849, 0.3657, 0.947], ["O", 0.9955, 0.3873, 0.6743], ["Tm", 0.2946, 0.843, 0.7819], ["O", 0.0778, 0.3682, 0.4665], ["O", 0.6921, 0.1035, 0.5997], ["O", 0.7593, 0.2088, 0.6882], ["O", 0.8449, 0.4594, 0.7787], ["Tm", 0.3317, 0.432, 0.8083], ["Tm", 0.57, 0.0923, 0.6611], ["O", 0.5756, 0.3334, 0.8149], ["Tm", 0.8922, 0.2508, 0.6328], ["O", 0.385, 0.0458, 0.7857], ["O", 0.9678, 0.0396, 0.6532], ["O", 0.0504, 0.7002, 0.4935], ["Tm", 0.4354, 0.4337, 0.689], ["O", 0.6378, 0.2678, 0.4895], ["O", 0.2609, 0.2034, 0.6559], ["Tm", 0.9836, 0.6703, 0.7902], ["O", 0.7444, 0.9365, 0.9469], ["O", 0.2235, 0.2681, 0.8575], ["Tm", 0.7127, 0.7055, 0.7095], ["Tm", 0.0553, 0.5941, 0.6583], ["Tm", 0.3817, 0.307, 0.9118], ["O", 0.6085, 0.5506, 0.4668], ["O", 0.4176, 0.9612, 0.6273], ["O", 0.8756, 0.3225, 0.8791], ["O", 0.408, 0.1868, 0.5642], ["O", 0.7004, 0.9467, 0.4989], ["O", 0.0696, 0.6061, 0.7289], ["O", 0.3884, 0.6466, 0.799], ["Tm", 0.8218, 0.8858, 0.6214], ["O", 0.3594, 0.9178, 0.9738], ["O", 0.7617, 0.7107, 0.9728], ["Tm", 0.4459, 0.9691, 0.5576], ["O", 0.3461, 0.4514, 0.4652], ["O", 0.0925, 0.8552, 0.8032], ["Tm", 0.2418, 0.0517, 0.8767], ["O", 0.7594, 0.1233, 0.7781], ["Tm", 0.0481, 0.386, 0.7458], ["Tm", 0.5678, 0.1003, 0.821], ["O", 0.6374, 0.6418, 0.8739], ["O", 0.8374, 0.5714, 0.4965], ["O", 0.5476, 0.6738, 0.6597], ["Tm", 0.9388, 0.0102, 0.8117], ["O", 0.7486, 0.9702, 0.856], ["O", 0.1351, 0.5897, 0.9742], ["O", 0.9154, 0.6244, 0.8627], ["O", 0.117, 0.5248, 0.5761], ["Tm", 0.4279, 0.6847, 0.8679], ["O", 0.2693, 0.7558, 0.465], ["O", 0.2782, 0.5426, 0.6557], ["O", 0.5259, 0.3773, 0.9735], ["O", 0.8526, 0.4419, 0.9757], ["O", 0.4491, 0.6509, 0.9743], ["O", 0.9669, 0.9009, 0.566], ["Tm", 0.0482, 0.0733, 0.5308], ["O", 0.2728, 0.1335, 0.9465], ["O", 0.7138, 0.7633, 0.5732], ["O", 0.0469, 0.1412, 0.7542], ["Tm", 0.1855, 0.7342, 0.5579], ["O", 0.8981, 0.2394, 0.4966], ["Tm", 0.9575, 0.4247, 0.5394], ["Tm", 0.272, 0.3422, 0.6008], ["O", 0.4963, 0.4047, 0.6117], ["O", 0.0461, 0.8594, 0.9755], ["Tm", 0.686, 0.3211, 0.7477], ["Tm", 0.3514, 0.7639, 0.6568], ["Tm", 0.7507, 0.4655, 0.844], ["O", 0.4952, 0.2264, 0.7124], ["O", 0.4289, 0.1355, 0.4653], ["Tm", 0.6122, 0.2711, 0.5612], ["O", 0.9384, 0.9592, 0.4782], ["O", 0.692, 0.9255, 0.6834], ["O", 0.8588, 0.7008, 0.6584], ["O", 0.6521, 0.1771, 0.9494], ["Tm", 0.7869, 0.7791, 0.8929], ["Tm", 0.0782, 0.4251, 0.8792], ["Tm", 0.8476, 0.7943, 0.5185], ["O", 0.6034, 0.5114, 0.7259], ["Tm", 0.5773, 0.6116, 0.5946], ["O", 0.841, 0.828, 0.7605], ["Tm", 0.8231, 0.1209, 0.9068], ["Tm", 0.8605, 0.033, 0.7189], ["O", 0.3349, 0.8682, 0.8561], ["O", 0.3339, 0.5001, 0.881], ["O", 0.2781, 0.915, 0.7072], ["O", 0.4007, 0.7266, 0.5741], ["O", 0.1514, 0.7862, 0.6271], ["O", 0.0643, 0.2368, 0.5786]]}, "structure_after_r2scan": {"lattice_angstrom": [[8.708, 4.354, 0.0], [-4.354, 8.708, 0.0], [0.0, 0.0, 29.66]], "sites_fractional": [["Si", 0.0214, 0.9993, 0.4354], ["Si", 0.3021, 0.101, 0.4331], ["Si", 0.2101, 0.4061, 0.4352], ["Si", 0.4838, 0.4975, 0.4355], ["Si", 0.3937, 0.7985, 0.4321], ["Si", 0.6656, 0.906, 0.4478], ["Si", 0.5776, 0.2039, 0.4443], ["Si", 0.9292, 0.29, 0.4471], ["Si", 0.7674, 0.5737, 0.4477], ["Si", 0.1188, 0.7064, 0.444], ["C", 0.2504, 0.2531, 0.4003], ["C", 0.3477, 0.9507, 0.3987], ["C", 0.4446, 0.6478, 0.3994], ["C", 0.5435, 0.3477, 0.4026], ["C", 0.6469, 0.0544, 0.4072], ["C", 0.7484, 0.7482, 0.412], ["C", 0.8467, 0.4389, 0.4097], ["C", 0.955, 0.1493, 0.4042], ["C", 0.0568, 0.8446, 0.4029], ["C", 0.1495, 0.5562, 0.4035], ["Si", 0.0996, 0.2013, 0.3656], ["Si", 0.1991, 0.8982, 0.3646], ["Si", 0.2962, 0.6006, 0.3648], ["Si", 0.4005, 0.3, 0.365], ["Si", 0.5028, 0.002, 0.3664], ["Si", 0.602, 0.6996, 0.3681], ["Si", 0.6991, 0.3956, 0.3686], ["Si", 0.7986, 0.1002, 0.3691], ["Si", 0.8976, 0.7976, 0.3701], ["Si", 0.9958, 0.5003, 0.3692], ["C", 0.15, 0.05, 0.3303], ["C", 0.45, 0.15, 0.3303], ["C", 0.35, 0.45, 0.3303], ["C", 0.65, 0.55, 0.3303], ["C", 0.55, 0.85, 0.3303], ["C", 0.85, 0.95, 0.3303], ["C", 0.75, 0.25, 0.3303], ["C", 0.05, 0.35, 0.3303], ["C", 0.95, 0.65, 0.3303], ["C", 0.25, 0.75, 0.3303], ["Si", 0.0, 0.0, 0.2936], ["Si", 0.3, 0.1, 0.2936], ["Si", 0.2, 0.4, 0.2936], ["Si", 0.5, 0.5, 0.2936], ["Si", 0.4, 0.8, 0.2936], ["Si", 0.7, 0.9, 0.2936], ["Si", 0.6, 0.2, 0.2936], ["Si", 0.9, 0.3, 0.2936], ["Si", 0.8, 0.6, 0.2936], ["Si", 0.1, 0.7, 0.2936], ["C", 0.25, 0.25, 0.2569], ["C", 0.35, 0.95, 0.2569], ["C", 0.45, 0.65, 0.2569], ["C", 0.55, 0.35, 0.2569], ["C", 0.65, 0.05, 0.2569], ["C", 0.75, 0.75, 0.2569], ["C", 0.85, 0.45, 0.2569], ["C", 0.95, 0.15, 0.2569], ["C", 0.05, 0.85, 0.2569], ["C", 0.15, 0.55, 0.2569], ["Si", 0.1, 0.2, 0.2202], ["Si", 0.2, 0.9, 0.2202], ["Si", 0.3, 0.6, 0.2202], ["Si", 0.4, 0.3, 0.2202], ["Si", 0.5, 1.0, 0.2202], ["Si", 0.6, 0.7, 0.2202], ["Si", 0.7, 0.4, 0.2202], ["Si", 0.8, 0.1, 0.2202], ["Si", 0.9, 0.8, 0.2202], ["Si", 1.0, 0.5, 0.2202], ["C", 0.15, 0.05, 0.1835], ["C", 0.45, 0.15, 0.1835], ["C", 0.35, 0.45, 0.1835], ["C", 0.65, 0.55, 0.1835], ["C", 0.55, 0.85, 0.1835], ["C", 0.85, 0.95, 0.1835], ["C", 0.75, 0.25, 0.1835], ["C", 0.05, 0.35, 0.1835], ["C", 0.95, 0.65, 0.1835], ["C", 0.25, 0.75, 0.1835], ["Si", 0.0, 0.0, 0.1468], ["Si", 0.3, 0.1, 0.1468], ["Si", 0.2, 0.4, 0.1468], ["Si", 0.5, 0.5, 0.1468], ["Si", 0.4, 0.8, 0.1468], ["Si", 0.7, 0.9, 0.1468], ["Si", 0.6, 0.2, 0.1468], ["Si", 0.9, 0.3, 0.1468], ["Si", 0.8, 0.6, 0.1468], ["Si", 0.1, 0.7, 0.1468], ["C", 0.25, 0.25, 0.1101], ["C", 0.35, 0.95, 0.1101], ["C", 0.45, 0.65, 0.1101], ["C", 0.55, 0.35, 0.1101], ["C", 0.65, 0.05, 0.1101], ["C", 0.75, 0.75, 0.1101], ["C", 0.85, 0.45, 0.1101], ["C", 0.95, 0.15, 0.1101], ["C", 0.05, 0.85, 0.1101], ["C", 0.15, 0.55, 0.1101], ["Si", 0.1042, 0.2017, 0.072], ["Si", 0.2013, 0.9031, 0.0741], ["Si", 0.2971, 0.6007, 0.0747], ["Si", 0.3967, 0.299, 0.0709], ["Si", 0.5046, 0.0009, 0.0708], ["Si", 0.6033, 0.6999, 0.0741], ["Si", 0.6994, 0.3981, 0.0749], ["Si", 0.7975, 0.0987, 0.073], ["Si", 0.8991, 0.8004, 0.0748], ["Si", 0.0013, 0.4998, 0.0744], ["C", 0.1562, 0.0508, 0.0348], ["C", 0.4524, 0.1495, 0.0307], ["C", 0.3405, 0.4556, 0.0358], ["C", 0.6494, 0.547, 0.0388], ["C", 0.5625, 0.8463, 0.0344], ["C", 0.8511, 0.9474, 0.0368], ["C", 0.7484, 0.2518, 0.0374], ["C", 0.0525, 0.3542, 0.0358], ["C", 0.9493, 0.6506, 0.0394], ["C", 0.2509, 0.752, 0.0393], ["Si", 0.0012, 0.0024, 0.0024], ["Si", 0.3092, 0.0698, 0.9934], ["Si", 0.1846, 0.4331, 0.9957], ["Si", 0.4936, 0.5115, 0.0045], ["Si", 0.4058, 0.7884, 0.0044], ["Si", 0.724, 0.8716, 0.9955], ["Si", 0.6022, 0.2271, 0.9963], ["Si", 0.9008, 0.2985, 0.0032], ["Si", 0.8056, 0.5816, 0.0047], ["Si", 0.095, 0.7174, 0.0047], ["O", 0.1649, 0.0595, 0.4619], ["O", 0.9487, 0.1506, 0.976], ["O", 0.5157, 0.843, 0.4643], ["Tm", 0.2893, 0.1197, 0.7354], ["Tm", 0.1943, 0.0116, 0.6259], ["O", 0.2423, 0.9492, 0.554], ["O", 0.8072, 0.3683, 0.5834], ["O", 0.0249, 0.039, 0.8786], ["O", 0.2873, 0.3479, 0.7452], ["O", 0.137, 0.4856, 0.8115], ["O", 0.4755, 0.1248, 0.8798], ["O", 0.1972, 0.3621, 0.9482], ["O", 0.011, 0.3754, 0.6761], ["Tm", 0.3128, 0.8236, 0.7891], ["O", 0.0781, 0.3685, 0.4659], ["O", 0.676, 0.068, 0.5986], ["O", 0.7628, 0.195, 0.6864], ["O", 0.8567, 0.4596, 0.778], ["Tm", 0.3566, 0.4257, 0.8099], ["Tm", 0.5676, 0.0732, 0.6647], ["O", 0.5909, 0.3278, 0.8166], ["Tm", 0.9091, 0.2403, 0.6349], ["O", 0.3717, 0.0397, 0.7979], ["O", 0.9786, 0.0276, 0.6534], ["O", 0.0511, 0.6879, 0.493], ["Tm", 0.4331, 0.3991, 0.6901], ["O", 0.6483, 0.2638, 0.4878], ["O", 0.299, 0.1951, 0.6586], ["Tm", 0.996, 0.6646, 0.7894], ["O", 0.7528, 0.9385, 0.9473], ["O", 0.2418, 0.2666, 0.8575], ["Tm", 0.7207, 0.6888, 0.7088], ["Tm", 0.0665, 0.5828, 0.6576], ["Tm", 0.3961, 0.2951, 0.9127], ["O", 0.6091, 0.5486, 0.466], ["O", 0.4174, 0.9421, 0.6295], ["O", 0.8914, 0.3206, 0.8794], ["O", 0.4149, 0.17, 0.5641], ["O", 0.7028, 0.9458, 0.4987], ["O", 0.0871, 0.5992, 0.7281], ["O", 0.4222, 0.6372, 0.8062], ["Tm", 0.825, 0.8761, 0.6216], ["O", 0.3605, 0.9169, 0.9747], ["O", 0.7629, 0.7117, 0.9733], ["Tm", 0.4734, 0.9434, 0.561], ["O", 0.3463, 0.4511, 0.4644], ["O", 0.1056, 0.8486, 0.8047], ["Tm", 0.2586, 0.0451, 0.8716], ["O", 0.7755, 0.1173, 0.7783], ["Tm", 0.0653, 0.3786, 0.7477], ["Tm", 0.5782, 0.0966, 0.8203], ["O", 0.6606, 0.6358, 0.8789], ["O", 0.8343, 0.5661, 0.4976], ["O", 0.5609, 0.6765, 0.6581], ["Tm", 0.9531, 0.0057, 0.8119], ["O", 0.7602, 0.9674, 0.8561], ["O", 0.1358, 0.5865, 0.9745], ["O", 0.9326, 0.6194, 0.8625], ["O", 0.1208, 0.513, 0.5772], ["Tm", 0.4476, 0.6742, 0.8768], ["O", 0.2684, 0.7561, 0.4644], ["O", 0.292, 0.5267, 0.6553], ["O", 0.5304, 0.3765, 0.9746], ["O", 0.8529, 0.4422, 0.9765], ["O", 0.4509, 0.6501, 0.9744], ["O", 0.9756, 0.8866, 0.5659], ["Tm", 0.0622, 0.0593, 0.5311], ["O", 0.2776, 0.1288, 0.9449], ["O", 0.7081, 0.7649, 0.5718], ["O", 0.0608, 0.1327, 0.7549], ["Tm", 0.1939, 0.7269, 0.5587], ["O", 0.9091, 0.2325, 0.498], ["Tm", 0.9615, 0.4229, 0.5382], ["Tm", 0.2881, 0.3293, 0.6], ["O", 0.5098, 0.3893, 0.6097], ["O", 0.0459, 0.8566, 0.9759], ["Tm", 0.7008, 0.3117, 0.7471], ["Tm", 0.3586, 0.7515, 0.6637], ["Tm", 0.7652, 0.4627, 0.8449], ["O", 0.5091, 0.1973, 0.7228], ["O", 0.4311, 0.1398, 0.4639], ["Tm", 0.6201, 0.2499, 0.5614], ["O", 0.9426, 0.9528, 0.4787], ["O", 0.7015, 0.9117, 0.6848], ["O", 0.8649, 0.6848, 0.6564], ["O", 0.6596, 0.1801, 0.9496], ["Tm", 0.8089, 0.7778, 0.8936], ["Tm", 0.0974, 0.4243, 0.8788], ["Tm", 0.8488, 0.7899, 0.5182], ["O", 0.6033, 0.4924, 0.7225], ["Tm", 0.5812, 0.6015, 0.5947], ["O", 0.8527, 0.8184, 0.7598], ["Tm", 0.8333, 0.12, 0.9061], ["Tm", 0.869, 0.0193, 0.7189], ["O", 0.3404, 0.8479, 0.8629], ["O", 0.3476, 0.4908, 0.8837], ["O", 0.3195, 0.897, 0.7175], ["O", 0.4097, 0.714, 0.57], ["O", 0.1662, 0.7812, 0.6289], ["O", 0.0901, 0.2072, 0.5837]]}, "definitions": "The barrier for holes is the channel's valence edge less the insulator's, and that for electrons is the insulator's conduction edge less the channel's. By our own rule, the glass's valence edge passes over one filled level for every 20 anions, which in oxides usually puts it 0.2 to 0.7 eV under the highest, and with nitrogen can put it further. Its conduction edge passes over up to as many empty levels that are spread over fewer than ten atoms.", "run_times": ["r²SCAN and HSE06 on the channel's crystal in our DFT code (8 atoms): 9 s on 16 vCPUs (AMD EPYC).", "melt, quench and vibrations of the glass with PET-MAD, 6 runs (100 atoms): 1,040 to 2,305 s each on 4 vCPUs (AMD EPYC, Intel Xeon).", "r²SCAN relaxation of the glass in our DFT code, 6 runs (100 atoms): 101 to 878 s each on 16 vCPUs (AMD EPYC, Intel Xeon).", "levels of the glass in our DFT code, once with HSE06 and twice with dielectric-dependent PBE0, 6 runs (100 atoms): 205 to 472 s each on 16 vCPUs (AMD EPYC, Intel Xeon).", "melt and quench of the insulator on the channel with PET-MAD, 10 runs (230 atoms): 576 to 1,562 s each on 16 vCPUs (AMD EPYC, Intel Xeon).", "r²SCAN relaxation of the stack in our DFT code, 10 runs (230 atoms): 141 to 214 s each on 16 vCPUs (AMD EPYC, Intel Xeon)."]}